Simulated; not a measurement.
{"formula": "C6H8Cl2N4", "space_group": "C2/c", "property": "effective masses", "method": {"name": "r²SCAN+rVV10 without spin–orbit coupling or phonons, as the bare bands' conductivity masses, averaged over each edge's carriers at 300 K", "program": "The DFT code and BoltzTraP2 26.3.1", "known_error": "We have no test on crystals of molecules or on bands as narrow as its electrons', whose masses depend strongly on the functional, and whose real carriers often hop as small polarons."}, "notes": ["A carrier's mass is the harmonic mean over directions.", "The distance to the next band is the least at one k-point, among the states within 0.1 eV of the edge.", "A density-of-states mass gives the effective density of states at 300 K, and can lie under the conductivity mass where a band isn't parabolic.", "Coordinates of k are in the reciprocal axes of the conventional cell.", "The remaining notes are on the crystal's structure and ground state.", "In a crystal of molecules, the gap in r²SCAN+rVV10 was typically 35 to 45% narrower than by G₀W₀ in our tests."], "values": {"electron_mass_mₑ": 21, "electron_masses_by_direction_mₑ": {"along b": 20, "at 10° from the normal to the bc plane": 20, "at 10° from c": 24}, "electron_density_of_states_mass_mₑ": 17, "effective_density_of_conduction_states_at_300_K_per_cm3": 1.7e+21, "conduction_bottom_at": "zone-boundary point k = (1, 0, 0)", "distance_to_the_next_conduction_band_eV": 0.0, "hole_mass_mₑ": 2.5, "hole_masses_by_direction_mₑ": {"along c": 1.4, "along b": 2.0, "normal to the bc plane": 38}, "hole_density_of_states_mass_mₑ": 3.3, "effective_density_of_valence_states_at_300_K_per_cm3": 1.5e+20, "valence_top_at": "zone-boundary point k = (1, 0, 0)", "distance_to_the_next_valence_band_eV": 0.45}, "structure": {"cell": {"a": 12.875, "b": 10.919, "c": 6.598, "beta": 111.3}, "sites": [["C", "4e", 0, 0.0682, 0.25], ["C", "4e", 0, 0.2008, 0.25], ["C", "8f", 0.083, 0.2784, 0.2341], ["C", "8f", 0.0919, 0.0095, 0.7944], ["H", "8f", 0.0921, 0.4759, 0.2462], ["H", "8f", 0.099, 0.2077, 0.7917], ["H", "8f", 0.1623, 0.2579, 0.2199], ["H", "8f", 0.1794, 0.0104, 0.3357], ["N", "8f", 0.0493, 0.3932, 0.2382], ["N", "8f", 0.0554, 0.1248, 0.7777], ["Cl", "8f", 0.1747, 0.3676, 0.7942]], "relaxed_in": "r²SCAN+rVV10", "starting_structure": "a measured one from the Crystallography Open Database"}, "ground_state": {"method": "r²SCAN+rVV10", "program": "dft", "energy_above_hull_meV_per_atom": 251, "magnetic_order": "none"}, "notes_on_the_results": {"notes": ["The remaining notes are on the crystal's structure and ground state.", "Its volume ends 5% smaller than in the measured structure from which it began. The calculation leaves out thermal and zero-point expansion.", "Another structure of this formula, a measured one (COD 2005472) in space group C2/m, made of separate Cl and C₆H₈N₄ groups whose atoms are bonded differently, lies 67 meV per atom below the crystal."]}, "run_times": {"this_property": ["r²SCAN+rVV10 single point with band energies, 5 runs (40 atoms, 30 k-points): from 9 s (bands at 39 k-points) to 1.7 min (bands at 320 k-points) on 16 vCPUs (Intel Xeon), summing to 4.1 min.", "BoltzTraP2, band interpolation and Boltzmann transport (40 atoms, 6 bands, 444 irreducible k-points): 4 s on 4 vCPUs (AMD EPYC).", "Together these used 65 vCPU-minutes."]}}